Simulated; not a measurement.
{"property": "energy of a planar fault", "host": "GaP", "host_structure": "zinc-blende", "fault": "coherent twin boundary on (1 1 1)", "series": ["The coherent twin boundary on (1 1 1) in zinc-blende crystals", "Planar faults in zinc-blende GaP"], "definition": "The energy is the excess over the perfect crystal, for each unit of the fault's area. The twin is a rotated one, which keeps the crystal's polarity.", "method": "r²SCAN, with plane waves and PAW, in a periodic cell of 44 atoms with no vacuum, and two boundaries in its 69 Å. The stacking defines the structure, so none was searched for. The atoms and the cell relaxed along the normal, keeping the threefold symmetry. The plane waves faded out smoothly about a cutoff of 360 eV, with Gaussian smearing of 0.01 eV, and energies are taken to zero width. It was relaxed on 7×7×1 k-points, and its energy is on 12×12×1. The DFT code's search for lower electronic states ran on each final structure, and included magnetic ones. HSE06, PBEsol and LDA repeated it as single points on r²SCAN's structures, at 300, 300 and 300 eV. The structures were scaled by 0.998 for PBEsol and 0.989 for LDA, which brings the pure host to that functional's own volume. HSE06 took the coarser mesh, and its energies add r²SCAN's change from that to the finer one. TASK gave band edges alone. There is no spin–orbit coupling, and no vibration or temperature. Neighbours are listed out to 2.88 Å, or to 1.22 times the nearest one's distance if that is more.", "known_errors": "Against measured intrinsic, I2 and single Shockley faults in 20 semiconductors, the median error was 10% (6 mJ/m²) in r²SCAN, 11% in HSE06, 18% in PBEsol and 29% in LDA. r²SCAN missed by a factor of 1.7 to 4.6 in ZnO, where it was low, and in GaN, InN, BeO, ZnS and ZnSe, where it was high. Other stackings' energies weren't checked. Cells half as long again moved 14 faults' energies by 1.2 mJ/m² (0.5%) on average, and at most by 9 (2.5%).", "fault_energy_mJ_per_m2": {"r2SCAN": 21.1, "HSE06": 17.5, "PBEsol": 16.2, "LDA": 17.0}, "agreement": "The methods agree on the sign. They span 4.9, or 27% of their mean size.", "beyond_DFT": {"about": "The random-phase approximation on r²SCAN's orbitals, in the DFT code, for unrelaxed and evenly spaced layers in a cell of 20 atoms, on 9×9×1 k-points, at 570 eV with screening to 300. The estimate adds its difference from r²SCAN there to r²SCAN's relaxed energy. On 19 measured faults such estimates had a median error of 16% (4 mJ/m²), against about 10% for r²SCAN.", "in_that_cell_mJ_per_m2": {"r2SCAN": 22.3, "RPA": 20.8}, "RPA_estimate_mJ_per_m2": 19.6}, "band_edges": {"about": "These are one-electron levels of the repeated cell, with no exciton. Each shift is from the perfect crystal's edge, aligned by the atoms' potentials midway between faults, and a narrowing over the gap means that the bands overlap. r²SCAN looked for the edges at the crystal's valleys and along lines of the plane's zone, and the other functionals took its best k-points, which are in the cell's first two reciprocal vectors. A share is a level's within 4 Å of a fault's middle, where 18% of the atoms lie. A level that the fault binds weakly or repels depends on the faults' spacing, and on the field that their steps of potential leave between them. A shift away from the gap comes from the repetition, and a lone fault has none. Against 12 measured falls of an exciton's energy at stacking faults, HSE06's narrowing had a median error of 23% (0.03 eV). It was within 15% for six of seven faults in 4H-SiC and 78% too large for the (4,1) fault, and 31 to 52% too small in GaN, ZnO and GaAs. Other boundaries' levels weren't checked. Cells half as long again moved five narrowings by 0.02 eV (14%) on average, and more than doubled 3C-SiC's, which is polar.", "HSE06": {"perfect_gap_eV": 2.258, "narrowing_eV": 0.003, "last_filled_level": {"shift_eV": 0.011, "share_near_a_fault": 0.27, "k_in_the_plane": [0.0, 0.0]}, "first_empty_level": {"shift_eV": 0.009, "share_near_a_fault": 0.27, "k_in_the_plane": [0.431, 0.0]}}, "r2SCAN": {"perfect_gap_eV": 1.848, "narrowing_eV": 0.013, "last_filled_level": {"shift_eV": 0.012, "share_near_a_fault": 0.26, "k_in_the_plane": [0.0, 0.0]}, "first_empty_level": {"shift_eV": -0.001, "share_near_a_fault": 0.31, "k_in_the_plane": [0.431, 0.0]}}, "TASK": {"perfect_gap_eV": 2.381, "narrowing_eV": 0.006, "last_filled_level": {"shift_eV": 0.011, "share_near_a_fault": 0.25, "k_in_the_plane": [0.0, 0.0]}, "first_empty_level": {"shift_eV": 0.005, "share_near_a_fault": 0.29, "k_in_the_plane": [0.431, 0.0]}}, "agreement_on_the_narrowing": "A method is within 0.01 of zero, so the sign is unsure. They span 0.01, or 136% of their mean size."}, "rise_in_an_electron's_potential_energy_across_the_fault_towards_the_cation_face_eV": {"r2SCAN": -0.005, "HSE06": 0.0, "PBEsol": -0.007, "LDA": -0.01}, "at_the_fault_r2SCAN": {"energy_for_each_cell_of_the_plane_meV": 16.9, "area_of_that_cell_ang2": 12.87, "on_the_coarser_mesh_mJ_per_m2": 21.2, "expansion_along_the_normal_ang": 0.015, "before_relaxing_mJ_per_m2": 22.1, "layers_by_cubic_or_hexagonal_stacking": "ccccchcccccccccchccccc", "nearest_inequivalent_atoms": [{"element": "P", "height_ang": -5.13, "stacking": "cubic", "neighbours_ang": "4 Ga at 2.361", "bader_charge_e": -0.92}, {"element": "Ga", "height_ang": -4.34, "stacking": "cubic", "neighbours_ang": "4 P at 2.361", "bader_charge_e": 0.92}, {"element": "P", "height_ang": -1.98, "stacking": "cubic", "neighbours_ang": "4 Ga at 2.362", "bader_charge_e": -0.93}, {"element": "Ga", "height_ang": -1.19, "stacking": "hexagonal", "neighbours_ang": "3 P at 2.363, 1 P at 2.373", "bader_charge_e": 0.92}, {"element": "P", "height_ang": 1.19, "stacking": "hexagonal", "neighbours_ang": "3 Ga at 2.361, 1 Ga at 2.373", "bader_charge_e": -0.93}, {"element": "Ga", "height_ang": 1.98, "stacking": "cubic", "neighbours_ang": "4 P at 2.361", "bader_charge_e": 0.93}, {"element": "P", "height_ang": 4.33, "stacking": "cubic", "neighbours_ang": "4 Ga at 2.361", "bader_charge_e": -0.92}, {"element": "Ga", "height_ang": 5.12, "stacking": "cubic", "neighbours_ang": "4 P at 2.361", "bader_charge_e": 0.92}]}, "perfect_crystal_r2SCAN": {"space_group": "F-43m (216)", "unstrained_cell_to_which_the_indices_refer": {"a_ang": 5.452, "b_ang": 5.452, "c_ang": 5.452, "alpha": 90.0, "beta": 90.0, "gamma": 90.0}, "bulk_modulus_at_fixed_shape_and_sites_GPa": 88, "unstrained_gap_eV": 1.85, "atoms": [{"element": "P", "neighbours_ang": "4 Ga at 2.361", "bader_charge_e": -0.92}, {"element": "Ga", "neighbours_ang": "4 P at 2.361", "bader_charge_e": 0.92}]}, "structure_r2SCAN": {"space_group": "P6_3mc (186)", "cell_ang": [[3.855, 0.0, 0.0], [1.928, 3.339, 0.0], [0.0, 0.0, 69.28]], "atoms_ang": ["Ga 0.000 0.000 -0.016", "P 0.000 0.000 2.345", "Ga 3.855 2.226 3.132", "P 3.855 2.226 5.493", "Ga 1.928 1.113 6.280", "P 1.928 1.113 8.640", "Ga 0.000 0.000 9.427", "P 0.000 0.000 11.788", "Ga 3.855 2.226 12.575", "P 3.855 2.226 14.934", "Ga 1.928 1.113 15.727", "P 1.928 1.113 18.099", "Ga 3.855 2.226 18.888", "P 3.855 2.226 21.248", "Ga 0.000 0.000 22.034", "P 0.000 0.000 24.395", "Ga 1.928 1.113 25.182", "P 1.928 1.113 27.542", "Ga 3.855 2.226 28.329", "P 3.855 2.226 30.690", "Ga 0.000 0.000 31.477", "P 0.000 0.000 33.838", "Ga 1.928 1.113 34.625", "P 1.928 1.113 36.985", "Ga 3.855 2.226 37.772", "P 3.855 2.226 40.133", "Ga 0.000 0.000 40.920", "P 0.000 0.000 43.281", "Ga 1.928 1.113 44.067", "P 1.928 1.113 46.428", "Ga 3.855 2.226 47.215", "P 3.855 2.226 49.574", "Ga 0.000 0.000 50.367", "P 0.000 0.000 52.740", "Ga 3.855 2.226 53.529", "P 3.855 2.226 55.888", "Ga 1.928 1.113 56.674", "P 1.928 1.113 59.035", "Ga 0.000 0.000 59.822", "P 0.000 0.000 62.183", "Ga 3.855 2.226 62.969", "P 3.855 2.226 65.330", "Ga 1.928 1.113 66.117", "P 1.928 1.113 68.478"]}, "run_times": ["r²SCAN relaxation of the perfect crystal, in the DFT code (2 atoms): 7 s on 8 vCPUs (AMD EPYC).", "r²SCAN relaxation of a fault, with single points of it and of the perfect crystal, in the DFT code (44 atoms): 170 s on 16 vCPUs (AMD EPYC).", "HSE06 single points on r²SCAN's structures, in the DFT code (44 atoms): 563 s on 16 vCPUs (Intel Xeon).", "PBEsol search for the perfect crystal's volume, in the DFT code (2 atoms): 5 s on 8 vCPUs (AMD EPYC).", "PBEsol single points on r²SCAN's structures, in the DFT code (44 atoms): 108 s on 16 vCPUs (Intel Xeon).", "LDA search for the perfect crystal's volume, in the DFT code (2 atoms): 5 s on 8 vCPUs (AMD EPYC).", "LDA single points on r²SCAN's structures, in the DFT code (44 atoms): 270 s on 16 vCPUs (Intel Xeon).", "TASK single points on r²SCAN's structures, in the DFT code (44 atoms): 355 s on 16 vCPUs (Intel Xeon).", "r²SCAN single points with the RPA's energy, on short unrelaxed cells, in the DFT code (20 atoms): 54 s on one H100."]}